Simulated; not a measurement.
{"series": "Crystals in Cmcm with 4 Al, 2 Ni and 2 X in the primitive cell: Hall coefficients", "what_changes": "the element X, and at times its site or the structure's type", "about": "These values are gathered from the members' own records, and the series may have further members that aren't given here. A pair of members is compared in the methods that have both. The methods disagree on it if two put it in opposite orders, each by more than any stated margin, and it's otherwise too close to tell if one is within that margin. Signs are counted likewise. A percentage is null where the mean size is within the margin. Agreement between methods doesn't show that they're right.", "quantities": [{"quantity": "the mean weak-field Hall coefficient at 295 K, for equal mean free paths, in 1e-10 m³/C", "methods_and_checks": ["Plane-wave PAW DFT, on perfect crystals at zero pressure, some of which may really be disordered, or stable only at another pressure or temperature. The main method is r²SCAN. Every method takes the main one's 0 K lattice. The transport is semiclassical, and the scattering isn't calculated: all states are assumed to have equal paths. The mean is a third of the Hall tensor's trace, and is negative for electrons. Our Hall coefficients missed their lab check, which was fixed beforehand for equal paths. In 15 nonmagnetic compounds at room temperature, two of them silicides and none an aluminide, the main method's differed from the measured ones by a median 59%, with one sign wrong, and 5 of 14 elements' signs were wrong too. For equal times the compounds' differed by 57%, with no sign wrong. With the phonons' own scattering they differed by 39%, with no sign wrong, in the 14 that gave a value. Most of the measurements are of films or were read off figures, and three doubtful ones were left out. Other studies of three of our worst misses, which we looked for only afterwards, differ from those used by up to tenfold and lie nearer to ours, so these figures may overstate our errors up to twofold."], "members": [{"member": "Al2NiSc (Cmcm)", "note": "In HSE06 the program warned of a possible lower state, with a gap or unpaired spins, though true metals can get that warning too. None was searched for. For a field along at least one axis, the Hall coefficient's sign depends on the scattering. In r²SCAN its ρλ differs 2.1-fold between directions, so a polycrystal's Hall coefficient can lie far from this mean.", "r²SCAN": 2.27, "PBEsol": 2.3, "LAK": 2.22, "HSE06": 2.23}, {"member": "YNiAl2 (Cmcm)", "note": "In HSE06 the program warned of a possible lower state, with a gap or unpaired spins, though true metals can get that warning too. None was searched for. For a field along at least one axis, the Hall coefficient's sign depends on the scattering. In r²SCAN its ρλ differs 2.2-fold between directions, so a polycrystal's Hall coefficient can lie far from this mean.", "r²SCAN": 2.36, "PBEsol": 2.33, "LAK": 2.38, "HSE06": 2.41, "r²SCAN with spin–orbit coupling": 2.35}, {"member": "LuNiAl2 (Cmcm)", "note": "In HSE06 the program warned of a possible lower state, with a gap or unpaired spins, though true metals can get that warning too. None was searched for. For a field along at least one axis, the Hall coefficient's sign depends on the scattering. In r²SCAN its ρλ differs 2.2-fold between directions, so a polycrystal's Hall coefficient can lie far from this mean.", "r²SCAN": 2.78, "PBEsol": 2.85, "LAK": 2.76, "HSE06": 2.81, "r²SCAN with spin–orbit coupling": 2.74}], "agreement": {"margin": 0.05, "all methods": {"on_each_member's_sign": {"agree": 3, "disagree": 0}, "on_each_pair's_order": {"agree": 2, "disagree": 0, "too_close_to_tell": 1}}, "PBEsol against r²SCAN": {"on_each_member's_sign": {"agree": 3, "disagree": 0}, "on_each_pair's_order": {"agree": 2, "disagree": 0, "too_close_to_tell": 1}, "mean_difference": 0.0233, "mean_absolute_difference_as_percent_of_the_mean_size": 1.8, "mean_absolute_difference_in_changes_between_members_as_percent_of_their_mean_size": 19.6}, "LAK against r²SCAN": {"on_each_member's_sign": {"agree": 3, "disagree": 0}, "on_each_pair's_order": {"agree": 3, "disagree": 0}, "mean_difference": -0.0167, "mean_absolute_difference_as_percent_of_the_mean_size": 1.2, "mean_absolute_difference_in_changes_between_members_as_percent_of_their_mean_size": 13.7}, "HSE06 against r²SCAN": {"on_each_member's_sign": {"agree": 3, "disagree": 0}, "on_each_pair's_order": {"agree": 3, "disagree": 0}, "mean_difference": 0.0133, "mean_absolute_difference_as_percent_of_the_mean_size": 1.6, "mean_absolute_difference_in_changes_between_members_as_percent_of_their_mean_size": 17.6}, "r²SCAN with spin–orbit coupling against r²SCAN": {"on_each_member's_sign": {"agree": 2, "disagree": 0}, "on_each_pair's_order": {"agree": 1, "disagree": 0}, "mean_difference": -0.025, "mean_absolute_difference_as_percent_of_the_mean_size": 1.0, "mean_absolute_difference_in_changes_between_members_as_percent_of_their_mean_size": 7.1}}}, {"quantity": "the mean weak-field Hall coefficient at 295 K, for equal relaxation times, in 1e-10 m³/C", "methods_and_checks": ["Plane-wave PAW DFT, on perfect crystals at zero pressure, some of which may really be disordered, or stable only at another pressure or temperature. The main method is r²SCAN. Every method takes the main one's 0 K lattice. The transport is semiclassical, and the scattering isn't calculated: all states are assumed to have equal times. The mean is a third of the Hall tensor's trace, and is negative for electrons. Our Hall coefficients missed their lab check, which was fixed beforehand for equal paths. In 15 nonmagnetic compounds at room temperature, two of them silicides and none an aluminide, the main method's differed from the measured ones by a median 59%, with one sign wrong, and 5 of 14 elements' signs were wrong too. For equal times the compounds' differed by 57%, with no sign wrong. With the phonons' own scattering they differed by 39%, with no sign wrong, in the 14 that gave a value. Most of the measurements are of films or were read off figures, and three doubtful ones were left out. Other studies of three of our worst misses, which we looked for only afterwards, differ from those used by up to tenfold and lie nearer to ours, so these figures may overstate our errors up to twofold."], "members": [{"member": "Al2NiSc (Cmcm)", "note": "In HSE06 the program warned of a possible lower state, with a gap or unpaired spins, though true metals can get that warning too. None was searched for. For a field along at least one axis, the Hall coefficient's sign depends on the scattering. In r²SCAN its ρλ differs 2.1-fold between directions, so a polycrystal's Hall coefficient can lie far from this mean.", "r²SCAN": 1.38, "PBEsol": 1.24, "LAK": 1.44, "HSE06": 1.48}, {"member": "YNiAl2 (Cmcm)", "note": "In HSE06 the program warned of a possible lower state, with a gap or unpaired spins, though true metals can get that warning too. None was searched for. For a field along at least one axis, the Hall coefficient's sign depends on the scattering. In r²SCAN its ρλ differs 2.2-fold between directions, so a polycrystal's Hall coefficient can lie far from this mean.", "r²SCAN": 2.25, "PBEsol": 2.19, "LAK": 2.28, "HSE06": 2.1, "r²SCAN with spin–orbit coupling": 2.28}, {"member": "LuNiAl2 (Cmcm)", "note": "In HSE06 the program warned of a possible lower state, with a gap or unpaired spins, though true metals can get that warning too. None was searched for. For a field along at least one axis, the Hall coefficient's sign depends on the scattering. In r²SCAN its ρλ differs 2.2-fold between directions, so a polycrystal's Hall coefficient can lie far from this mean.", "r²SCAN": 1.67, "PBEsol": 1.54, "LAK": 1.76, "HSE06": 1.68, "r²SCAN with spin–orbit coupling": 1.78}], "agreement": {"margin": 0.05, "all methods": {"on_each_member's_sign": {"agree": 3, "disagree": 0}, "on_each_pair's_order": {"agree": 3, "disagree": 0}}, "PBEsol against r²SCAN": {"on_each_member's_sign": {"agree": 3, "disagree": 0}, "on_each_pair's_order": {"agree": 3, "disagree": 0}, "mean_difference": -0.11, "mean_absolute_difference_as_percent_of_the_mean_size": 6.2, "mean_absolute_difference_in_changes_between_members_as_percent_of_their_mean_size": 9.2}, "LAK against r²SCAN": {"on_each_member's_sign": {"agree": 3, "disagree": 0}, "on_each_pair's_order": {"agree": 3, "disagree": 0}, "mean_difference": 0.06, "mean_absolute_difference_as_percent_of_the_mean_size": 3.4, "mean_absolute_difference_in_changes_between_members_as_percent_of_their_mean_size": 6.9}, "HSE06 against r²SCAN": {"on_each_member's_sign": {"agree": 3, "disagree": 0}, "on_each_pair's_order": {"agree": 3, "disagree": 0}, "mean_difference": -0.0133, "mean_absolute_difference_as_percent_of_the_mean_size": 4.9, "mean_absolute_difference_in_changes_between_members_as_percent_of_their_mean_size": 28.7}, "r²SCAN with spin–orbit coupling against r²SCAN": {"on_each_member's_sign": {"agree": 2, "disagree": 0}, "on_each_pair's_order": {"agree": 1, "disagree": 0}, "mean_difference": 0.07, "mean_absolute_difference_as_percent_of_the_mean_size": 3.6, "mean_absolute_difference_in_changes_between_members_as_percent_of_their_mean_size": 13.8}}}, {"quantity": "the transverse magnetoresistance at 295 K, in 10 T and for a path of 10 nm, in %", "methods_and_checks": ["Plane-wave PAW DFT, on perfect crystals at zero pressure, some of which may really be disordered, or stable only at another pressure or temperature. The main method is r²SCAN. Every method takes the main one's 0 K lattice. The transport is semiclassical, and the scattering isn't calculated: all states are assumed to have equal paths. It's a mean over three axes at right angles, and has no lab check."], "members": [{"member": "Al2NiSc (Cmcm)", "note": "In HSE06 the program warned of a possible lower state, with a gap or unpaired spins, though true metals can get that warning too. None was searched for.", "r²SCAN": 0.75, "PBEsol": 0.76, "LAK": 0.74, "HSE06": 0.78}, {"member": "YNiAl2 (Cmcm)", "note": "In HSE06 the program warned of a possible lower state, with a gap or unpaired spins, though true metals can get that warning too. None was searched for.", "r²SCAN": 0.83, "PBEsol": 0.92, "LAK": 0.79, "HSE06": 0.9, "r²SCAN with spin–orbit coupling": 1.2}, {"member": "LuNiAl2 (Cmcm)", "note": "In HSE06 the program warned of a possible lower state, with a gap or unpaired spins, though true metals can get that warning too. None was searched for.", "r²SCAN": 0.97, "PBEsol": 1.0, "LAK": 0.93, "HSE06": 1.0, "r²SCAN with spin–orbit coupling": 1.3}], "agreement": {"margin": 0.01, "all methods": {"on_each_member's_sign": {"agree": 3, "disagree": 0}, "on_each_pair's_order": {"agree": 3, "disagree": 0}}, "PBEsol against r²SCAN": {"on_each_member's_sign": {"agree": 3, "disagree": 0}, "on_each_pair's_order": {"agree": 3, "disagree": 0}, "mean_difference": 0.0433, "mean_absolute_difference_as_percent_of_the_mean_size": 5.1, "mean_absolute_difference_in_changes_between_members_as_percent_of_their_mean_size": 36.4}, "LAK against r²SCAN": {"on_each_member's_sign": {"agree": 3, "disagree": 0}, "on_each_pair's_order": {"agree": 3, "disagree": 0}, "mean_difference": -0.03, "mean_absolute_difference_as_percent_of_the_mean_size": 3.5, "mean_absolute_difference_in_changes_between_members_as_percent_of_their_mean_size": 13.6}, "HSE06 against r²SCAN": {"on_each_member's_sign": {"agree": 3, "disagree": 0}, "on_each_pair's_order": {"agree": 3, "disagree": 0}, "mean_difference": 0.0433, "mean_absolute_difference_as_percent_of_the_mean_size": 5.1, "mean_absolute_difference_in_changes_between_members_as_percent_of_their_mean_size": 18.2}, "r²SCAN with spin–orbit coupling against r²SCAN": {"on_each_member's_sign": {"agree": 2, "disagree": 0}, "on_each_pair's_order": {"agree": 1, "disagree": 0}, "mean_difference": 0.35, "mean_absolute_difference_as_percent_of_the_mean_size": 38.9, "mean_absolute_difference_in_changes_between_members_as_percent_of_their_mean_size": 28.6}}}]}